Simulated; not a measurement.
{"reaction": "SiMe3(OMe) + HF → SiMe2F(OMe) + CH4", "what": "Exchange of Me in methoxytrimethylsilane with HF, in the gas", "ligands": {"Me": "methyl", "OMe": "methoxo"}, "about": "Each species is calculated as one uncharged molecule in vacuum, in its lowest form found, whatever its form in a real solid, liquid or vapour. Molecules are chosen to fill series, and some have never been made.", "series": ["Exchange of Me in SiMe3Z with HF, in the gas", "Exchange of Me in SiMe3(OMe) with a co-reactant, in the gas"], "method": {"program": "The DFT code, in Gaussian basis sets, with all electrons and scalar relativity (X2C).", "structures": "Shapes, conformers and spins were searched with the learned potential OrbMol-v2. The lowest few of each spin were then relaxed in PBE0-D3(BJ), which also gave the harmonic vibrations. That used x2c-TZVPPall on C and H, and the energies' basis on other atoms.", "energies": "Single points on those structures, each with a search for lower electronic states, in x2c-TZVPPall (quadruple zeta from K on) with added diffuse functions, and with no counterpoise correction. Open shells are unrestricted, and so is a singlet where that lowers it. Each species has the spin that is lowest in ωB97M-V, which is the main method. ωB97M(2) is a double hybrid.", "CCSD(T)": "On restricted Hartree–Fock orbitals, in x2c-TZVPPall, plus MP2's change on going to x2c-QZVPPall with added diffuse functions. Hf to Hg instead have cc-pwCVTZ-PP and cc-pwCVQZ-PP, with core potentials. The valence is correlated, with any shells just under it, and the rest is frozen. It isn't extrapolated to a complete basis.", "thermal_terms": "An ideal gas at 1 bar, of rigid rotors with PBE0-D3(BJ)'s unscaled harmonic vibrations. The entropy of modes under about 100 cm⁻¹ is damped by Grimme's formula. Only one conformer counts, so entropies and free energies of floppy molecules are rough. All the methods share these terms, and the spin–orbit shift.", "charges_and_bond_orders": "Intrinsic charges and spin populations come from the DFT code's own form of intrinsic atomic orbitals, and bond orders are Wiberg–Mayer indices in similar orbitals.", "spin_orbit_coupling": "Only degenerate radicals' first-order lowering is counted, from their PBE0 orbitals, or for a free atom from the DFT code's built-in PBE atom."}, "check_against_measurements": "On 30 measured exchange enthalpies (nearly all the mean, per ligand, of replacing all of a centre's halides, methyls or hydrides with HF or water), ωB97M-V is off by a mean of 5 kJ/mol (11%), and passes the marks that were set beforehand. Its changes between like molecules are 19% off, and 58 of the 58 clear ones have the right sign. The other methods' mean errors are PBE0-D3(BJ) 15% on 32, r²SCAN-D4 10% on 32, ωB97M(2) 9.7%, CCSD(T) 7.6%. Cases that the two ωB97M functionals were probably fitted to don't count for those.", "check_of_the_search": "Of 139 random reactions that were searched again, with 2.5 times the effort and other random starts, 0 of 263 species and 2 of 32 saddles came out over 4 kJ/mol lower. The largest fall in a barrier was 41 kJ/mol (13%). The reaction enthalpies moved by a mean of 0.1 kJ/mol (0.04%). That leaves out 1 whose repeat hadn't ended.", "products_less_reactants": {"enthalpy_at_298_K_kJ_per_mol": {"ωB97M-V": -160.2, "PBE0-D3(BJ)": -151.1, "r²SCAN-D4": -165.3, "ωB97M(2)": -160.2, "CCSD(T)": -160.8}, "agreement": "The 5 values agree on its sign. They span 14 kJ/mol, or 9% of ωB97M-V's.", "its_parts_kJ_per_mol": {"ωB97M-V electronic energy": -163.5, "spin–orbit shift": 0.0, "PBE0-D3(BJ) zero-point energy": 4.7, "heating to 298 K": -1.4}, "PBE0-D3(BJ)_entropy_at_298_K_J_per_mol_K": 2, "ωB97M-V_Gibbs_energy_at_1_bar_kJ_per_mol": {"298 K": -161, "500 K": -160, "700 K": -159}, "D3(BJ)_dispersion's_part_of_PBE0's_value_kJ_per_mol": 6.1}, "barrier": {"path": "One step, in the reactant's spin, in which one molecule of the co-reactant binds to the centre, and passes a hydrogen to the leaving ligand's donor atom. No other mechanism was searched, and one may be faster. Any complex of the two reactants isn't calculated here. Where a Lewis acid meets a base such as NH3 or H2O, the barrier from their complex can be higher by 100 kJ/mol or more.", "search": "It's the lowest found in 24 tries with the learned potential OrbMol-v2, refined in PBE0-D3(BJ). Only the potential's own saddle, which lies close by, was followed downhill to both sides.", "check_against_measurements": "This kind of step is unchecked, as the check had no such case. A check on 9 measured activation energies (of β-hydride elimination from alkyls of B, Al and Ga, and of the decay of SiH4, Si2H6 and GeH4) missed its marks, as only 5 gave a saddle in PBE0. With ωB97M-V added for such saddles, 9 of the same cases give one, and ωB97M-V is off by a mean of 10 kJ/mol (6.3%), and most on Si2H6, whose saddle lies under its products. Its changes between like molecules are 83% off, and too few are clear for a verdict.", "from_the_separate_reactants_to_the_saddle_without_tunnelling": {"enthalpy_at_298_K_kJ_per_mol": {"ωB97M-V": 123.8, "PBE0-D3(BJ)": 120.7, "r²SCAN-D4": 108.4, "ωB97M(2)": 132.4, "CCSD(T)": 138.7}, "agreement": "The 5 values agree on its sign. They span 30 kJ/mol, or 24% of ωB97M-V's.", "its_parts_kJ_per_mol": {"ωB97M-V electronic energy": 128.9, "spin–orbit shift": 0.0, "PBE0-D3(BJ) zero-point energy": 1.3, "heating to 298 K": -6.4}, "PBE0-D3(BJ)_entropy_at_298_K_J_per_mol_K": -151, "ωB97M-V_Gibbs_energy_at_1_bar_kJ_per_mol": {"298 K": 169, "500 K": 200, "700 K": 231}, "D3(BJ)_dispersion's_part_of_PBE0's_value_kJ_per_mol": -6.5}, "saddle_in_PBE0-D3(BJ)": {"imaginary_wavenumber_cm⁻¹": 827, "breaking": [{"bond": "F–H", "length_Å": 1.231, "order": 0.28}, {"bond": "Si–C", "length_Å": 2.157, "order": 0.41}], "forming": [{"bond": "C–H", "length_Å": 1.294, "order": 0.46}, {"bond": "Si–F", "length_Å": 2.044, "order": 0.23}], "moving_hydrogen's_intrinsic_charge_e": 0.34, "centre's_intrinsic_charge_e": 1.49, "atoms_Å": "Si 0.000 0.000 0.000; C 1.512 -0.311 -1.039; H 1.879 -1.331 -0.916; H 2.290 0.394 -0.750; H 1.308 -0.142 -2.098; C 0.054 0.517 1.777; H 0.100 -0.355 2.429; H -0.842 1.089 2.029; H 0.910 1.168 1.952; C -1.728 0.634 -1.124; H -2.461 0.330 -0.381; H -1.639 -0.112 -1.912; H -2.111 1.543 -1.607; C -0.915 -2.453 -0.820; O -0.712 -1.500 0.183; H -1.886 -2.317 -1.309; H -0.904 -3.448 -0.370; H -0.136 -2.423 -1.592; F 0.281 1.975 -0.445; H -0.753 1.432 -0.832"}}, "rates": {"method": "Transition-state theory for this one path, with no tunnelling or recrossing, for a free precursor molecule in 100 Pa of the co-reactant. It's capped where the step or its reverse would outrun the collisions of hard spheres 5 Å across. Where the two bind by over about 90 kJ/mol, most of the precursor can be held as their complex, and reacts more slowly than this. It's the forward rate alone, in the high-pressure limit, so a small molecule at a reactor's pressure can be far slower, and a surface far faster. The rates aren't checked against measurements, and an error of 10 kJ/mol changes one 8-fold at 300 °C. The methods share their entropies, whose error can be tenfold too, and isn't in the spread.", "200 °C": {"log10_of_the_rate_per_s": {"ωB97M-V": -11.6, "PBE0-D3(BJ)": -11.3, "r²SCAN-D4": -9.9, "ωB97M(2)": -12.6, "CCSD(T)": -13.3}, "spread_across_methods_in_powers_of_ten": 3.3, "in_ωB97M-V": {"set_by": "the saddle", "ΔH_kJ_per_mol": 123, "log10_of_the_prefactor_of_exp(−ΔH/RT)_per_s": 1.9}}, "300 °C": {"log10_of_the_rate_per_s": {"ωB97M-V": -9.2, "PBE0-D3(BJ)": -8.9, "r²SCAN-D4": -7.8, "ωB97M(2)": -9.9, "CCSD(T)": -10.5}, "spread_across_methods_in_powers_of_ten": 2.8, "in_ωB97M-V": {"set_by": "the saddle", "ΔH_kJ_per_mol": 123, "log10_of_the_prefactor_of_exp(−ΔH/RT)_per_s": 2.0}}, "400 °C": {"log10_of_the_rate_per_s": {"ωB97M-V": -7.4, "PBE0-D3(BJ)": -7.2, "r²SCAN-D4": -6.2, "ωB97M(2)": -8.1, "CCSD(T)": -8.6}, "spread_across_methods_in_powers_of_ten": 2.3, "in_ωB97M-V": {"set_by": "the saddle", "ΔH_kJ_per_mol": 123, "log10_of_the_prefactor_of_exp(−ΔH/RT)_per_s": 2.1}}}, "species": [{"species": "SiMe3(OMe)", "name": "methoxytrimethylsilane", "formula": "C4H12OSi", "spin": "singlet", "starts_relaxed": {"by the learned potential": 24, "by DFT, until clearly higher": 1}, "in_PBE0-D3(BJ)": {"bonds_to_the_centre": [{"ligand": "Me", "count": 2, "distances_Å": {"Si–C": 1.871}, "bond_order": 0.85, "relaxed_force_constant_N_per_m": 284, "ligand's_intrinsic_charge_e": -0.32}, {"ligand": "Me", "count": 1, "distances_Å": {"Si–C": 1.861}, "bond_order": 0.89, "relaxed_force_constant_N_per_m": 298, "ligand's_intrinsic_charge_e": -0.3}, {"ligand": "OMe", "count": 1, "distances_Å": {"Si–O": 1.656}, "bond_order": 0.77, "relaxed_force_constant_N_per_m": 433, "ligand's_intrinsic_charge_e": -0.47}], "angles_degrees": {"C–Si–C": [109, 111], "C–Si–O": [105, 110]}, "centre's_charge_e": {"intrinsic": 1.39, "Bader": 2.96}, "dipole_moment_D": 1.01, "highest_filled_level_eV": -7.61, "orbital_gap_eV": 7.37, "zero_point_energy_kJ_per_mol": 401.6, "entropy_at_298_K_J_per_mol_K": 405, "strongest_harmonic_infrared_bands_[cm⁻¹,km/mol]": [[860, 217], [887, 164], [1150, 191], [1214, 81], [1273, 102]], "atoms_Å": "Si 0.000 0.000 0.000; C 1.612 0.028 -0.948; H 2.396 -0.507 -0.406; H 1.951 1.056 -1.100; H 1.510 -0.431 -1.934; C 0.201 0.757 1.688; H 0.955 0.220 2.266; H -0.738 0.722 2.243; H 0.512 1.802 1.614; C -1.314 0.892 -0.988; H -2.275 0.872 -0.471; H -1.452 0.443 -1.975; H -1.037 1.938 -1.142; C -0.726 -2.484 -0.745; O -0.466 -1.564 0.281; H -1.550 -2.156 -1.389; H -1.007 -3.437 -0.294; H 0.155 -2.653 -1.375"}}, {"species": "HF", "name": "hydrogen fluoride", "formula": "HF", "smiles": "F", "spin": "singlet"}, {"species": "SiMe2F(OMe)", "name": "fluoro(methoxy)dimethylsilane", "formula": "C3H9FOSi", "spin": "singlet", "starts_relaxed": {"by the learned potential": 24, "by DFT, until clearly higher": 1}, "in_PBE0-D3(BJ)": {"bonds_to_the_centre": [{"ligand": "Me", "count": 2, "distances_Å": {"Si–C": 1.846}, "bond_order": 0.87, "relaxed_force_constant_N_per_m": 314, "ligand's_intrinsic_charge_e": -0.3}, {"ligand": "F", "count": 1, "distances_Å": {"Si–F": 1.609}, "bond_order": 0.64, "relaxed_force_constant_N_per_m": 480, "ligand's_intrinsic_charge_e": -0.57}, {"ligand": "OMe", "count": 1, "distances_Å": {"Si–O": 1.634}, "bond_order": 0.8, "relaxed_force_constant_N_per_m": 476, "ligand's_intrinsic_charge_e": -0.45}], "angles_degrees": {"C–Si–C": [115], "C–Si–F": [106, 109], "C–Si–O": [107, 112], "F–Si–O": [108]}, "centre's_charge_e": {"intrinsic": 1.64, "Bader": 3.08}, "dipole_moment_D": 1.56, "highest_filled_level_eV": -8.22, "orbital_gap_eV": 7.98, "zero_point_energy_kJ_per_mol": 313.7, "entropy_at_298_K_J_per_mol_K": 394, "strongest_harmonic_infrared_bands_[cm⁻¹,km/mol]": [[822, 148], [881, 146], [909, 190], [1152, 210], [1217, 108]], "atoms_Å": "Si 0.000 0.000 0.000; C 1.695 -0.498 -0.536; H 2.381 0.348 -0.460; H 1.690 -0.843 -1.572; H 2.079 -1.304 0.092; C -1.274 -1.343 -0.112; H -1.014 -2.184 0.534; H -2.260 -0.979 0.184; H -1.353 -1.714 -1.136; F -0.514 1.188 -0.956; C -0.938 1.095 2.278; O 0.135 0.588 1.519; H -0.550 1.412 3.247; H -1.399 1.958 1.790; H -1.707 0.335 2.447"}}, {"species": "CH4", "name": "methane", "formula": "CH4", "smiles": "C", "spin": "singlet"}], "run_times": ["search over shapes, conformers and spins, with the learned potential OrbMol-v2, 4 runs (2 to 18 atoms): 10 to 42 s each on 4 vCPUs (AMD EPYC).", "PBE0-D3(BJ) relaxations and vibrations, in the DFT code (18 atoms): 28 s on 8 vCPUs (AMD EPYC).", "single points in four functionals, with PBE0's charges and bond orders, in the DFT code, 2 runs (18 to 20 atoms): 45 to 49 s each on 8 vCPUs (AMD EPYC).", "PBE0-D3(BJ) relaxations and vibrations, in the DFT code, 3 runs (2 to 15 atoms): 4 to 50 s each on 4 vCPUs (AMD EPYC).", "single points in four functionals, with PBE0's charges and bond orders, in the DFT code, 3 runs (2 to 15 atoms): 9 to 69 s each on 4 vCPUs (AMD EPYC).", "CCSD(T) in a triple-zeta basis, and MP2 in a quadruple-zeta one, in the DFT code, 3 runs (15 to 20 atoms): 45 to 183 s each on 16 vCPUs (AMD EPYC).", "CCSD(T) in a triple-zeta basis, and MP2 in a quadruple-zeta one, in the DFT code, 2 runs (2 to 5 atoms): 3 to 5 s each on 4 vCPUs (AMD EPYC).", "search for the saddle point, with the learned potential OrbMol-v2 (20 atoms): 242 s on 4 vCPUs (AMD EPYC).", "PBE0-D3(BJ) saddle search and vibrations, in the DFT code (20 atoms): 45 s on 8 vCPUs (AMD EPYC)."]}